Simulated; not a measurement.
{"formula": "HgIn2ThBr6", "space_group": "P1", "property": "Bader charges", "method": {"name": "r²SCAN+rVV10, with Bader's analysis of the density", "program": "our DFT code", "known_error": "In our tests on over 100 crystals, our DFT code's and VASP's mean charges of an element differed by 0.01 e in the median, and by about 0.3 e at most, in perchlorates, where our DFT code's match a calculation with all the electrons."}, "notes": ["A Bader charge is not an oxidation state: in a salt it's usually smaller, and in an alloy it also counts how the atoms share the space.", "Our own script averages the atoms' charges, and gives any maximum of the density on a bond between two like atoms of a non-metal or metalloid to those atoms.", "Electrons between the atoms, as in an electride, count as an atom's unless the density has a maximum there.", "The values leave out spin–orbit coupling."], "caution": "The crystal's structure or ground state is in some doubt; see the notes after the results.", "structure": {"cell": {"a": 7.486, "b": 7.054, "c": 9.402, "alpha": 112.21, "beta": 122.93, "gamma": 100.81}, "sites": [["Hg", "1a", 0, 0, 0], ["In", "1a", 0.5994, 0.0077, 0.7136], ["In", "1a", 0.3248, 1.0038, 0.3417], ["Th", "1a", 1.2383, 0.4954, 0.7683], ["Br", "1a", 0.2972, 0.5427, 0.1079], ["Br", "1a", -0.0002, -0.0005, 0.524], ["Br", "1a", 0.2125, 0.4948, 0.4536], ["Br", "1a", 0.4905, -0.0011, -0.009], ["Br", "1a", 0.6997, 0.5062, -0.0391], ["Br", "1a", 0.7713, 0.4667, 0.5656]], "relaxed_in": "r²SCAN+rVV10", "starting_structure": "a calculated one from the Alexandria database"}, "values": {"mean_charges_e": {"Hg": 0.0, "In": 0.71, "Th": 2.45, "Br": -0.64}, "mean_basin_volumes_Å3": {"Hg": 32.3, "In": 26.8, "Th": 21.2, "Br": 37.5}}, "ground_state": {"method": "r²SCAN+rVV10", "program": "our DFT code", "energy_above_hull_meV_per_atom": 49, "magnetic_order": "none"}, "notes_on_the_results": {"notes": ["The remaining notes are on the crystal's structure and ground state.", "The crystal's relaxation moved far from the starting structure.", "The ground state's bands, in r²SCAN+rVV10, touch or overlap only slightly, and that functional can close a real gap."]}, "run_times": {"this_property": ["Our DFT code, r²SCAN+rVV10 single point with Bader charges (10 atoms, 150 k-points): 25 s on 16 vCPUs (AMD EPYC)."]}}